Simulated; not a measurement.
{"formula": "Ga3Sn", "space_group": "I4/mmm", "property": "Mössbauer parameters", "of": {"nucleus": "119Sn"}, "method": {"name": "r²SCAN", "program": "dft", "known_error": "In our tests its isomer shifts missed 27 measured ones by 0.12 mm/s on average, and its splittings were typically a quarter off, and too large for tin(II)."}, "notes": ["The parameters are for atoms at rest. Velocities are for the γ ray of 23.87 keV. The splitting has the sign of eQVzz, for the excited level's tabulated quadrupole moment Q of −132 mb (Stone, IAEA, INDC(NDS)-0833, 2021).", "The isomer shift is against CaSnO₃ or SnO₂, from the density at the nucleus by a straight line that is fitted to the measured shifts of 27 sites. How well it ranks similar crystals hasn't been tested.", "Spin–orbit coupling is left out, which can move the gradients at and beside Sn. In our tests it moved some heavy elements' by next to nothing, and Bi's in Bi₂Se₃ by over half.", "The remaining notes are on the crystal's structure and ground state.", "r²SCAN puts grey tin, the reference for Sn, about 0.1 eV per atom too far below white tin, the metal (against the real difference in Mehl et al., arXiv:2010.07168). So a metal's formation energy can be about 0.1 eV too high for each Sn atom, as our fit to measured intermetallics also finds, with a wide scatter. That changes its energy above the hull only where elemental Sn is a competing phase."], "values": {"sites": {"Sn": {"isomer_shift_mm_per_s": 2.61, "quadrupole_splitting_mm_per_s": -0.65, "Vzz_1e21_V_per_m2": 7.83, "asymmetry": 0, "Vzz_axis": "along c"}}}, "structure": {"cell": {"a": 4.108, "c": 9.794}, "sites": [["Ga", "2a", 0, 0, 0], ["Ga", "4d", 0, 0.5, 0.25], ["Sn", "2b", 0, 0, 0.5]], "relaxed_in": "r²SCAN", "starting_structure": "a calculated one from the Alexandria database"}, "ground_state": {"method": "r²SCAN", "program": "dft", "energy_above_hull_meV_per_atom": 197, "magnetic_order": "none"}, "notes_on_the_results": {"notes": ["By Löwdin's projections, Sn's valence shell holds 1.43 s and 2.22 p electrons, of which the p orbital along the axis of Vzz holds 0.69 electrons, and the two across it 0.77 each on average. These counts move charge from anions to cations, so they compare only between sites with like neighbours, and to about 0.03 electron. In our tests an imbalance of under 0.2 electron followed the gradient poorly. In a few test crystals an s electron was worth about +3.6 mm/s of shift, and a p electron −0.4."]}, "run_times": {"this_property": ["r²SCAN single point with electric field gradients (4 atoms, 12,348 k-points): 10 s on 16 vCPUs (AMD EPYC).", "r²SCAN single point with electric field gradients (4 atoms, 4,800 k-points): 32 s on 4 vCPUs (Intel Xeon).", "r²SCAN single point (4 atoms, 3,200 k-points): 32 s on 4 vCPUs (Intel Xeon).", "Together these used 6.9 vCPU-minutes."]}}